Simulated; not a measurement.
{"formula": "RbHIF7", "space_group": "P-1", "property": "spin–orbit splittings at the band edges", "method": {"name": "r²SCAN with spin–orbit coupling", "program": "dft", "known_error": "In our tests on 11 semiconductors with no atom heavier than tellurium, r²SCAN's split-off energies were typically 5% under the measured ones (in Carrier and Wei, arXiv:cond-mat/0403409), while its gaps are usually too narrow, and its spin splittings have had only one test against measurement (Sakano et al., arXiv:1205.3005)."}, "notes": ["The bands, and so the gap, were made self-consistent with spin–orbit coupling, with no atom moved.", "The crystal has an inversion, which with time reversal keeps every level twofold, so no band's spins are split.", "Coordinates of k are in the reciprocal axes of the conventional cell.", "The remaining notes are on the crystal's structure and ground state.", "The gap of a halide in r²SCAN is typically 25 to 35% too narrow, by our tests.", "With spin–orbit coupling a gap in r²SCAN is usually too narrow, so it needn't be nearer the real one than the gap without."], "values": {"r²SCAN_gap_without_the_coupling_eV": 5.42, "r²SCAN_gap_with_the_coupling_eV": 5.06, "valence_top_at": "Γ", "conduction_bottom_at": "zone-boundary point k = (0.5, 0, −0.5)", "valence_spin_splitting_meV": 0, "valence_spin_splitting_coefficient_α_eV_Å": 0, "conduction_spin_splitting_meV": 0, "conduction_spin_splitting_coefficient_α_eV_Å": 0}, "structure": {"cell": {"a": 5.12, "b": 7.986, "c": 8.152, "alpha": 110.05, "beta": 105.22, "gamma": 92.75}, "sites": [["Rb", "2i", 0.1573, 0.3304, 0.2337], ["H", "2i", 0.1906, 0.7081, 0.5563], ["I", "2i", 0.3086, 0.1502, 0.7447], ["F", "2i", 0.0498, 0.8382, 0.5275], ["F", "2i", 0.117, 0.3406, 0.8565], ["F", "2i", 0.2131, 0.0325, 0.8995], ["F", "2i", 0.2797, 0.611, 0.5902], ["F", "2i", 0.4001, 0.9936, 0.2865], ["F", "2i", 0.4239, 0.7247, 0.0319], ["F", "2i", 0.4972, 0.3181, 0.6775]], "relaxed_in": "r²SCAN", "starting_structure": "a guess, made by putting other elements into another crystal's structure, and relaxing or resizing it with learned potentials"}, "ground_state": {"method": "r²SCAN", "program": "dft", "energy_above_hull_meV_per_atom": 0, "magnetic_order": "none"}, "notes_on_the_results": {"notes": ["Without the coupling, neither edge is a threefold level that lies clear of the other bands, so no split-off energy is given."]}, "run_times": {"this_property": ["r²SCAN+SOC single point with band energies (20 atoms, 45 k-points, with a search for the band edges over many further k-points): 9 s on 16 vCPUs (AMD EPYC)."]}}